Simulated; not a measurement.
{"formula": "K2PdP2", "space_group": "Cmcm", "property": "lattice thermal conductivity", "of": {"temperature_K": 600}, "method": {"name": "the phonons' Boltzmann equation with three-phonon, four-phonon and isotope scattering, and wave-like tunnelling between branches, on forces from r²SCAN+rVV10", "program": "The DFT code, phono3py 4.13 and FourPhonon 1.3, with our own scripts for the force constants", "known_error": "In our tests near 300 K, some in PBEsol, crystals that were too anharmonic for this method or had imaginary modes came out at 0.3 to 4 times the measured value."}, "notes": ["The crystal is taken as perfectly ordered, and any mixing of its elements on one kind of site, as in a solid solution, would usually lower the conductivity, and greatly if their masses differ widely.", "An element's sites are numbered in the order in which the structure lists them.", "Wavevectors q are in the reciprocal axes of the conventional cell."], "caution": "Some of these results are doubtful; see the notes after them.", "values": {"conductivity_W_per_m_K": null}, "structure": {"cell": {"a": 6.281, "b": 14.015, "c": 5.838}, "sites": [["K", "4c", 0, 0.2098, 0.25], ["K", "4c", 0, 0.5797, 0.25], ["Pd", "4a", 0, 0, 0], ["P", "8g", 0.1726, 0.8876, 0.25]], "relaxed_in": "r²SCAN+rVV10", "starting_structure": "a calculated one from the Materials Project"}, "ground_state": {"method": "r²SCAN+rVV10", "program": "dft", "energy_above_hull_meV_per_atom": 0, "magnetic_order": "none"}, "notes_on_the_results": {"notes": ["The conductivity isn't settled, since in displacements as large as thermal motion's at 600 K the cubic forces are 31.3% of the harmonic ones, and we trust force constants of the lattice at rest only up to 30%. Its phonons' widths are on average 8.0% of their frequencies. The fitted force constants give no imaginary phonon.", "The solution itself came to 0.66 W/(m K), as a mean over directions. That and the figures below may be far off, and count as no values. In our tests, crystals that were too anharmonic mostly came out at 0.4 to 0.9 times their measured conductivities, but CuI at 4 times. The force constants were fitted to the forces in 128 randomly displaced supercells, with Born charges found by perturbation theory with r²SCAN.", "By direction, the solution came to 0.60 W/(m K) along a, 0.53 along b and 0.86 along c.", "The heat capacity is 1.58 MJ/(m³ K). In displacements as large as classical thermal motion's, the cubic forces are 31% of the harmonic ones. The strongest bonds set that figure, which says little of a loosely held atom. Over all the modes, most of which carry little heat, the phonons' widths are on average 8.0% of their frequencies, and would be 5.2% without four-phonon scattering. Four-phonon collisions make 20% of the scattering of those that carry the heat.", "Half of the heat is carried by phonons below 39 cm⁻¹, and nine tenths below 119, in a spectrum that reaches 504 and whose widest gap runs from 295 to 453. Half is carried by free paths of over 5.9 nm, in modes that hold 1.1% of the heat capacity. Half is carried by phonons that are faster than 2.1 km/s, and half by those that live longer than 2.5 ps. These medians follow whichever modes still carry the heat, so more scattering can raise them.", "By frequency, in steps of 25 cm⁻¹ from zero, the shares of the heat are 28, 39, 12, 7, 6, 2, 1, 0, 0 and 1%, with 5% above 250. By branch, counted from the lowest at each wavevector, the first 6 carry 22, 30, 24, 2, 1 and 1%, and the other 24 together 20%.", "These are the 8 modes with the largest shares of the heat on this mesh of 990 wavevectors, each with its number of equivalent wavevectors, its frequency, speed and lifetime, and their joint share: branch 2 at q = (0, 1/5, 0), ×2, 12 cm⁻¹, 2.5 km/s, 56 ps, 3.6%; branch 2 at q = (0, 0, 1/11), ×2, 14 cm⁻¹, 2.6 km/s, 33 ps, 2.6%; branch 3 at q = (1/9, 0, 0), ×2, 22 cm⁻¹, 3.6 km/s, 14 ps, 2.5%; branch 3 at q = (0, 1/5, 1/11), ×4, 30 cm⁻¹, 4.1 km/s, 6.2 ps, 2.0%; branch 3 at q = (0, 1/5, 0), ×2, 17 cm⁻¹, 3.4 km/s, 16 ps, 1.8%; branch 3 at q = (1/9, 1/5, 0), ×4, 30 cm⁻¹, 3.6 km/s, 6.2 ps, 1.8%; branch 2 at q = (1/9, 1/5, 1/11), ×8, 24 cm⁻¹, 2.5 km/s, 7.3 ps, 1.7%; branch 3 at q = (1/9, 1/5, 1/11), ×8, 34 cm⁻¹, 3.4 km/s, 3.8 ps, 1.7%. The modes nearest Γ also stand for the longer waves that the mesh misses, so their shares, and those of the lowest frequencies, depend on the mesh. The four-phonon rates are sampled at random, so the lifetime and share of a mode that is scattered mostly that way can be far off.", "It would be 43% higher without four-phonon scattering, the same with one isotope of each element, and the same by relaxation times. The rise without four-phonon scattering is more than those collisions' share suggests, partly since it rests on modes with little other scattering, which are sampled coarsely. Tunnelling between modes gives 25% of it, or 0.17 W/(m K), which is left out of the shares of the heat above. Our own correction for the longest sound waves, which phono3py's mesh samples poorly, gives 9% of the conductivity. In grains of 100 nm, whose walls scatter every phonon, it is 0.60 W/(m K), or 91% as much. That includes 0.17 W/(m K) of tunnelling, which was calculated again with the walls' scattering added to the modes' widths. Of the heat in those grains, tunnelling aside, half is carried below 42 cm⁻¹ and nine tenths below 129, and the lowest three branches carry 72%. With tunnelling, the conductivity within such a grain is 0.55 W/(m K) along a, 0.45 along b and 0.79 along c. Tunnelling isn't calculated again for the mean values without four-phonon scattering and with one isotope of each element, but is held at 0.17 W/(m K).", "By the fitted force constants, the lowest optical mode at Γ is 66 cm⁻¹, moving the atoms mostly along a, with 90% of its kinetic energy on Pd; and the lowest mode of the waves that double the cell, at q = (1/2, 1/2, 0), is 38 cm⁻¹, moving the atoms mostly along c, with 54% of its kinetic energy on Pd, 29% on P and 17% on K (16% on K1). Under 40 cm⁻¹ the fit can be off by tens of cm⁻¹, and can hide a weak instability. A mode can be low because its atoms are heavy, so these shares needn't show which atom is held most loosely.", "At 600 K its phonons are strongly damped. Heat then also shifts their frequencies, which is left out, and can change the value by a third or more.", "A separate calculation of its harmonic spectrum, by frozen waves, found no imaginary mode at its own wavevectors.", "The remaining notes are on the crystal's structure and ground state.", "At its size, the gap in r²SCAN+rVV10 is typically 20 to 40% too narrow, by our tests, and can be under half the real one."]}, "run_times": {"this_property": ["Drawing of randomly displaced supercells: 1 s on 4 vCPUs (AMD EPYC).", "r²SCAN+rVV10 single point, 132 runs: from 6 s (30 atoms, 9 k-points) to 19 s (50 atoms, 9 k-points) on 16 vCPUs (AMD EPYC), summing to 25 min.", "r²SCAN DFPT permittivity and Born charges with their ground state (10 atoms, 96 k-points, 252-point k-mesh for the density and further k-points of its own for the field's response): 37 s on 16 vCPUs (AMD EPYC).", "phono3py and FourPhonon, phonon Boltzmann transport with three-phonon scattering and randomly sampled four-phonon processes, after a fit of force constants to given forces (10 atoms, 990 three-phonon q-points): 3.8 min on 16 vCPUs (Intel Xeon).", "Together these used 7.9 vCPU-hours."]}}